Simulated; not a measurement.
{"formula": "MgCdTe2", "space_group": "P-4m2", "property": "Seebeck coefficient against doping and temperature", "of": {"carriers": "electrons"}, "method": {"name": "Boltzmann equation at a constant relaxation time, on r²SCAN's bands with spin–orbit coupling and without rVV10", "program": "The DFT code and BoltzTraP2 26.3.1"}, "notes": ["BoltzTraP2 interpolated the bands from 126 k-points that symmetry leaves distinct, and misses further points near the edges by about 1 meV.", "Each mass is that of one parabolic band with as many electrons and the same conductivity or Seebeck coefficient.", "The values without an axis are for grains of all orientations side by side.", "While one sign of carrier conducts, the coefficient depends on how the relaxation time changes with energy, and not on its length. The second set of values has scattering in proportion to the density of states, which in doped crystals missed measurements by more, nearly always falling short, and sometimes had the wrong sign.", "Doping only moves the Fermi level in the static crystal's bands, which is crude at 10²¹ per cm³. Phonon drag and polarons are left out, and whether the crystal can be so doped or so heated isn't calculated.", "The remaining notes are on the crystal's structure and ground state.", "The gap in r²SCAN+rVV10 is typically 20 to 30% too narrow, by our tests.", "With spin–orbit coupling a gap in r²SCAN+rVV10 is usually too narrow, so it needn't be nearer the real one than the gap without."], "caution": "Some of these results are doubtful; see the notes after them.", "values": {"net_doping_per_cm3": [1e+18, 1e+19, 1e+20, 1e+21], "seebeck_coefficient_microvolt_per_K": {"300 K": [-259, -98, -29, null], "600 K": [-350, -168, -66, null], "900 K": [-412, -225, -106, null]}, "seebeck_coefficient_with_scattering_by_density_of_states_microvolt_per_K": {"300 K": [-208, -61, 3, null], "600 K": [-293, -116, 0, null], "900 K": [-345, -157, -14, null]}, "seebeck_coefficient_by_axis_microvolt_per_K": {"a": {"300 K": [-259, -98, -29, null], "600 K": [-350, -168, -66, null], "900 K": [-412, -225, -106, null]}, "c": {"300 K": [-259, -97, -29, null], "600 K": [-350, -168, -67, null], "900 K": [-412, -224, -106, null]}}, "conductivity_over_relaxation_time_1e18_per_ohm_m_s": {"300 K": [0.17, 1.6, 11, null], "600 K": [0.16, 1.5, 11, null], "900 K": [0.14, 1.4, 11, null]}, "conductivity_over_relaxation_time_by_axis_1e18_per_ohm_m_s": {"a": {"300 K": [0.18, 1.6, 12, null], "600 K": [0.16, 1.6, 12, null], "900 K": [0.15, 1.4, 11, null]}, "c": {"300 K": [0.15, 1.4, 10, null], "600 K": [0.14, 1.3, 10, null], "900 K": [0.13, 1.2, 9.6, null]}}, "fermi_level_above_the_conduction_band_bottom_eV": {"300 K": [-0.01, 0.1, 0.39, null], "600 K": [-0.08, 0.07, 0.37, null], "900 K": [-0.17, 0.03, 0.34, null]}, "conductivity_mass_in_electron_masses": {"300 K": [0.17, 0.18, 0.25, null], "600 K": [0.18, 0.19, 0.25, null], "900 K": [0.2, 0.21, 0.26, null]}, "seebeck_mass_in_electron_masses": {"300 K": [0.16, 0.16, 0.21, null], "600 K": [0.16, 0.17, 0.24, null], "900 K": [0.18, 0.18, 0.28, null]}, "highest_power_factor_over_relaxation_time_1e10_W_per_m_K2_s": {"300 K": 2.1, "600 K": 8.3, "900 K": 19}, "doping_at_that_power_factor_per_cm3": {"300 K": 2e+20, "600 K": 2e+20, "900 K": 2e+20}, "seebeck_coefficient_at_that_power_factor_microvolt_per_K": {"300 K": -35, "600 K": -67, "900 K": -95}, "with_a_coefficient_of_at_least_100_microvolt_per_K": {"highest_power_factor_over_relaxation_time_1e10_W_per_m_K2_s": {"300 K": 1.6, "600 K": 4.3, "900 K": 15}, "doping_at_that_power_factor_per_cm3": {"300 K": 6e+18, "600 K": 2e+19, "900 K": 2e+20}, "seebeck_coefficient_at_that_power_factor_microvolt_per_K": {"300 K": -131, "600 K": -133, "900 K": -100}}, "gap_of_these_bands_eV": 1.8}, "structure": {"cell": {"a": 4.589, "c": 6.454}, "sites": [["Mg", "1a", 0, 0, 0], ["Cd", "1c", 0.5, 0.5, 0.5], ["Te", "2g", 0, 0.5, 0.2445]], "relaxed_in": "r²SCAN+rVV10", "starting_structure": "a calculated one from the Materials Project"}, "ground_state": {"method": "r²SCAN+rVV10", "program": "dft", "energy_above_hull_meV_per_atom": 3, "magnetic_order": "none"}, "notes_on_the_results": {"notes": ["The bands have a gap of 1.80 eV, against a gap of 2.06 eV without spin–orbit coupling.", "Within 0.3 eV of their bottom, the conduction bands have minima at Γ (one valley).", "A null Seebeck coefficient at one doping is where the Fermi level would lie over 0.5 eV beyond the gap, which wasn't calculated.", "The highest power factor is sought among the dopings of 10¹⁷ to 10²¹ per cm³ that give the coefficient the carriers' own sign, and leave the Fermi level within 0.5 eV of the gap. At 300, 600 and 900 K it is still rising at one of those limits. At 300, 600 and 900 K its coefficient is under 100 μV/K in size, so the carriers' own conduction of heat would leave a poor thermoelectric."], "on_the_method": {"known_error": "In our only tests with gaps over 1 eV in r²SCAN, on three oxides and TiCoSb, whose gaps reach 2.2 eV, it fell short of all 14 measured coefficients, typically by a third."}}, "run_times": {"this_property": ["r²SCAN single point, 2 runs (4 atoms): 6 s (64 k-points) and 6 s (256 k-points) on 4 vCPUs (AMD EPYC).", "r²SCAN single point with band energies, 2 runs (4 atoms, 64 k-points): 6 s (bands at 3 k-points) and 9 s (bands at 66 k-points) on 4 vCPUs (AMD EPYC).", "r²SCAN+SOC single point with band energies, 4 runs (4 atoms, 64 k-points): from 18 s (bands at 15 k-points) to 27 s (bands at 39 k-points) on 4 vCPUs (AMD EPYC), summing to 97 s.", "BoltzTraP2, band interpolation and Boltzmann transport (4 atoms, 12 bands, 126 irreducible k-points): 9 s on 4 vCPUs (Intel Xeon).", "BoltzTraP2, band interpolation and search for valleys (4 atoms, 12 bands, 126 irreducible k-points): 8 s on 4 vCPUs (Intel Xeon).", "Together these used 9.4 vCPU-minutes."]}}